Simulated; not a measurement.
{"property": "formation energy and charge levels of a defect in a 2D semiconductor or insulator", "host": "monolayer WSSe (Janus 2H)", "formula": "WSSe", "defect": "Mo on a site of W", "symbol": "Mo_W", "series": ["Atoms on a site of W, in monolayer WSSe, with what is put in changing", "Monolayers with Mo on the site of a cation, with the host changing"], "method": "Plane-wave PAW DFT in our DFT code, on a free-standing monolayer that repeats only in its plane, with no symmetry and no vibrations. r²SCAN+rVV10 made 57 rough relaxations in a cell of 48 sites at one k-point, from different sites, remade bonds, random moves and net spins, and from the lowest neutral shapes among 120 relaxations in the learned potential PET-MAD and in another. r²SCAN+rVV10 relaxed the lowest few at each charge in the main cell of 108 sites at Γ, and HSE06, which has no dispersion here, relaxed the lowest few of those, and each charge's shape at the next. r²SCAN+rVV10 also tried HSE06's lowest. rev-vdW-DF2 relaxed only r²SCAN+rVV10's lowest, or failing that HSE06's. Each of these three functionals has its own lattice, which is held. Forces were brought under 0.025 eV/Å. The charges from −2 to +2 were tried. The screened hybrid is a single point on HSE06's structure. It is r²SCAN with a share of exact exchange that follows the sheet's calculated screening, from 7% at short range to 100% at long range. Spin–orbit coupling is only in the values that name it, which are single points with any moment along the normal. Each listed charge's lowest state in the main cell was tested by our DFT code's search for lower electronic states. A charged cell is corrected to a lone defect by our own form of the dielectric-slab correction (after Komsa and others, Phys. Rev. X 4, 031044), with r²SCAN+rVV10's static polarisabilities and the far atoms' potentials. VASP 6.6.1 repeated r²SCAN+rVV10's structures as single points.", "lab_check_and_known_error": "This kind missed its lab check for levels, sites and ionisation energies, and passed it for the type of doping. The levels were measured by tunnelling in Mo and W dichalcogenides on substrates, while these sheets are free, and are themselves uncertain by 0.1 to 0.35 eV. With spin–orbit shifts added, HSE06's one-electron levels missed 21 measured depths by 0.30 eV on average (14% of the gap, against a mark of 10%), mostly by being shallower, and ordered 87% of clearly different pairs rightly. Its charge transition levels missed 12 by 0.29 eV (15%), the screened hybrid's by 0.27 (14%), and both ordered only 55% rightly. HSE06 had the measured type of doping in 24 of 26 cases, and the site, shape or spin in 10 of 14, some of them measured on thicker crystals, and two hosts' ionisation energies missed by 3% on average. Before doubtful measurements were set aside those were 25 of 29, 10 of 15 and, for three hosts, 6%. No formation energy was checked against a measurement. In r²SCAN+rVV10, and mostly in Mo and W dichalcogenides, a cell about twice as large moved formation energies and levels by 0.02 eV on average (under 1% of the mean energy or gap), though a shallow carrier's can move by 0.2. In that functional VASP repeated 49 formation energies to 0.02 eV on average (0.7% of their mean size), and 99 levels to under 0.01 eV (0.3% of the gap). In 59 cases from across this kind, a search with three times the starts found an HSE06 state that was over 0.1 eV lower (4% of a typical gap) at 10 of 195 charges, by up to 0.85 eV, though at none in a Mo or W dichalcogenide.", "definitions": "A defect counts as named while its guests stay near their sites and no other atom leaves its own by most of a bond. Other defects of the same atoms, such as swaps, weren't searched in full. Charge transition levels are thermodynamic, between the lowest shapes and spins found at each charge, and include the weakly screened energy of charging a sheet in vacuum. Of the band gaps, only the screened hybrid's and G₀W₀'s have that energy too, so a level just beyond another method's edge (a negative depth) can be inside a free sheet's gap. The screened hybrid's depths can be a few tenths of an eV too large, as its gap is mostly wider than G₀W₀'s and lacks spin–orbit coupling. A substrate or a dielectric would narrow the gap, and make donors and acceptors shallower. A carrier spreads over the cell if its mean weight on the outer half of the atoms is over 60% of that on all. A charge that is only such a carrier isn't counted, and a method that doesn't hold a charge has no value for its levels. A defect that is positive at mid-gap acts as a donor, and one that is negative as an acceptor, while a neutral one may still be a deep trap. There two charges are given where a level lies within 0.1 eV, and a neutral defect's spread carrier counts as given up. The screening length is 2π times the in-plane polarisability. One-electron levels are Kohn–Sham eigenvalues above that method's valence band, aligned by the far atoms with no charge correction. They're among the ten bands on either side of the last filled one, less those that spread over the cell. Without spin or spin–orbit coupling each holds two electrons. HSE06's solid reservoirs have r²SCAN+rVV10's cells, which are scaled to its own minimum unless they hold layers, chains or molecules. In a limit that is rich in one of the host's elements, the monolayer sets the other's, and no further compound is considered. A method in which the monolayer is unstable against its elements has no such limits. Heights count from the bent sheet, and nearest atoms are in Å from the defect's middle, with z along the normal. Moments are Hirshfeld's. A small v is a vacancy.", "notes": ["At the charge +2, r²SCAN+rVV10 didn't hold a further hole at the defect.", "At the charge +1, r²SCAN+rVV10 didn't hold a further hole at the defect.", "At the charge -2, r²SCAN+rVV10 didn't hold a further electron at the defect.", "In the screened hybrid the charge -1 is stable over less than 0.15 eV, which is within the method's error."], "host_values": {"vacuum": "Energies count from the mean of the two faces' vacuum levels. In HSE06 that of the S face, at positive z, lies 0.74 eV above the Se face's.", "lattice_constants_Å": {"HSE06": [3.222], "r²SCAN+rVV10": [3.234], "rev-vdW-DF2": [3.238]}, "bonds_in_HSE06_Å": {"W–S": [2.41], "W–Se": [2.52]}, "band_gap_eV": {"HSE06": 2.24, "screened hybrid": 2.76, "r²SCAN+rVV10": 1.85, "rev-vdW-DF2": 1.74, "r²SCAN+rVV10 with spin–orbit coupling": 1.58, "G₀W₀ from r²SCAN, on HSE06's structure": 2.54}, "valence_band_from_the_vacuum_eV": {"HSE06": -5.82, "screened hybrid": -6.12, "r²SCAN+rVV10": -5.67, "rev-vdW-DF2": -5.64, "r²SCAN+rVV10 with spin–orbit coupling": -5.43}, "static_screening_length_in_r²SCAN+rVV10_Å": 41.2, "formation_energy_eV_per_formula_unit": {"HSE06": -2.31, "r²SCAN+rVV10": -2.05, "rev-vdW-DF2": -1.95}}, "formation_energy_when_neutral_eV": {"from bcc Mo and bcc W": {"HSE06": -0.3, "r²SCAN+rVV10": -0.35, "rev-vdW-DF2": -0.3, "r²SCAN+rVV10 in VASP": -0.36}}, "charge_with_the_Fermi_level_at_mid_gap": {"HSE06": "0", "screened hybrid": "0", "r²SCAN+rVV10": "0", "rev-vdW-DF2": "0"}, "charges_stable_within_the_gap": {"HSE06": [0], "screened hybrid": [0, -1]}, "charge_transition_levels": [{"transition": "(0/-1)", "from_the_vacuum_eV": {"HSE06": -3.31, "screened hybrid": -3.36}, "above_the_valence_band_eV": {"HSE06": 2.51, "screened hybrid": 2.75}, "below_the_conduction_band_eV": {"HSE06": -0.27, "screened hybrid": 0.01}}], "agreement_of_the_methods": "HSE06, r²SCAN+rVV10 and rev-vdW-DF2 agree on the sign of the formation energy from the elements, and span 0.05 eV, or 14% of the largest. HSE06, screened hybrid, r²SCAN+rVV10 and rev-vdW-DF2 agree on its charge at mid-gap. From the vacuum, the 2 functionals' (0/-1) levels span 0.05 eV, or 2% of HSE06's gap.", "states": [{"charge": 0, "method": "HSE06", "net_spin_μB": 0, "structure": "One Mo lies on a site of W, with 3 S at 2.41 Å, 3 Se at 2.51 Å and 6 W at 3.22 Å.", "Bader_charges_e": ["Mo +1.15"], "one_electron_levels_in_the_gap_eV": {"HSE06": [], "r²SCAN+rVV10 with spin–orbit coupling": []}, "nearest_atoms": ["Mo 0.00 0.00 0.08", "S -1.61 -0.93 1.61", "S 0.00 1.86 1.61", "S 1.61 -0.93 1.61", "Se -1.61 -0.93 -1.60", "Se 0.00 1.86 -1.60", "Se 1.61 -0.93 -1.60", "W 1.61 2.79 0.09", "W -3.22 0.00 0.09", "W -1.61 -2.79 0.09", "W -1.61 2.79 0.09", "W 1.61 -2.79 0.09", "W 3.22 -0.01 0.09"]}, {"charge": -1, "method": "HSE06", "net_spin_μB": 1, "structure": "One Mo lies 0.09 Å sideways from a site of W, with 3 S at 2.38 and 2.42 (×2) Å, 3 Se at 2.49 and 2.53 (×2) Å and 6 W at 3.15 (×2), 3.22 (×2) and 3.35 (×2) Å.", "largest_moments_μB": ["Mo 0.48", "W 0.06", "W 0.05", "W 0.05"], "Bader_charges_e": ["Mo +1.16"], "one_electron_levels_in_the_gap_eV": {"HSE06": ["1.86: up, filled, 47% on W, 23% on Mo, 16% on Se, 13% on S", "0.14: down, filled, 61% on W, 16% on S, 15% on Se, 8% on Mo"]}, "charge_correction_eV": 0.75, "nearest_atoms": ["Mo 0.00 0.00 0.10", "S 1.58 -0.91 1.64", "S -0.10 1.90 1.60", "S -1.70 -0.86 1.60", "Se -0.10 1.89 -1.58", "Se -1.69 -0.86 -1.59", "Se 1.56 -0.90 -1.62", "W 1.55 -2.75 0.09", "W 3.15 0.03 0.09", "W 1.53 2.83 0.09", "W -1.69 -2.74 0.09", "W -1.74 2.86 0.09", "W -3.34 0.07 0.09"]}], "run_times": ["r²SCAN+rVV10 single point in our DFT code (48 atoms): 16 s on 4 vCPUs (AMD EPYC).", "r²SCAN+rVV10 rough relaxations of the search, up to eight in turn, in our DFT code, 14 runs (48 atoms): 67 to 1,176 s each on 4 vCPUs (AMD EPYC, Intel Xeon).", "relaxations with a learned potential, and not DFT (48 atoms): 6 s on one shared H100.", "relaxations with the learned potential PET-MAD, and not DFT (48 atoms): 218 s on 16 vCPUs (AMD EPYC).", "r²SCAN+rVV10 single point in our DFT code, 3 runs (108 atoms): 33 to 40 s each on 16 vCPUs (AMD EPYC).", "r²SCAN+rVV10 relaxation in our DFT code, 5 runs (108 atoms): 39 to 196 s each on 16 vCPUs (AMD EPYC, Intel Xeon).", "HSE06 single point in our DFT code (108 atoms): 14 s on one H200.", "HSE06 relaxation in our DFT code, 2 runs (108 atoms): 19 to 22 s each on one H100.", "HSE06 search for a lower electronic state in our DFT code, 2 runs (108 atoms): 39 to 44 s each on one H100.", "r²SCAN+rVV10 search for a lower electronic state in our DFT code (108 atoms): 401 s on 16 vCPUs (Intel Xeon).", "screened hybrid single point in our DFT code (108 atoms): 34 s on one H200.", "screened hybrid single point with a search for a lower electronic state in our DFT code, 2 runs (108 atoms): 38 to 99 s each on one H100.", "rev-vdW-DF2 single point in our DFT code (108 atoms): 26 s on 16 vCPUs (AMD EPYC).", "rev-vdW-DF2 relaxation with a search for a lower electronic state in our DFT code, 2 runs (108 atoms): 33 to 259 s each on 16 vCPUs (AMD EPYC).", "r²SCAN+rVV10 spin–orbit single point in our DFT code (108 atoms): 15 s on one H200.", "r²SCAN+rVV10 spin–orbit single point with a search for a lower electronic state in our DFT code (108 atoms): 19 s on one H100."]}